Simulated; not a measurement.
{"formula": "Au2Ga2SeS3", "space_group": "C2", "property": "large polarons", "method": {"name": "r²SCAN, by Fröhlich's model and Feynman's solution of it, from the band masses, the Born charges and the vibrations at Γ", "program": "dft", "known_error": "In our tests on six simple semiconductors and halides, the electrons' coupling lay within 20% of the value that follows from measurements in five (listed by Devreese, arXiv:cond-mat/0004497) and was half of it in CuCl (whose measured phonon we took from memory), and holes, edges of d or f bands and compounds of Pb, Bi or Po weren't tested."}, "notes": ["Spin–orbit coupling is left out. Where an edge is made of the levels of Au or Se, other than s levels, it can change that carrier's mass severalfold, and the other values change with the mass.", "Masses are in electron masses, at the polar phonons' energy from each band edge, and α is the Fröhlich coupling. The model leaves out short-range forces, which can trap a carrier whatever its α.", "Here k is in the reciprocal vectors of the cell that is given.", "The remaining notes are on the crystal's structure and ground state.", "The gap in r²SCAN is typically 20 to 30% too narrow, by our tests."], "caution": "Some of these results are doubtful; see the notes after them.", "values": {"electron_frohlich_coupling": null, "electron_polaron_binding_meV": null, "electron_polaron_mass_m_e": null, "hole_frohlich_coupling": null, "hole_polaron_binding_meV": null, "hole_polaron_mass_m_e": null, "mean_longitudinal_polar_phonon_meV": null}, "structure": {"cell": {"a": 11.55, "b": 5.893, "c": 5.973, "beta": 118.02}, "sites": [["Au", "4c", 0.1381, 0, 0.9111], ["Ga", "4c", 0.1252, 0.6485, 0.3645], ["Se", "2a", 0, 0.4197, 0], ["S", "2b", 0, 0.8687, 0.5], ["S", "4c", 0.2265, 0.3803, 0.6779]], "relaxed_in": "r²SCAN", "starting_structure": "a calculated one from the Open Quantum Materials Database"}, "ground_state": {"method": "r²SCAN", "program": "dft", "energy_above_hull_meV_per_atom": 100, "magnetic_order": "none"}, "notes_on_the_results": {"notes": ["A vibration at Γ is too near zero to tell whether the crystal would distort. It lies at 12i cm⁻¹, and its kinetic energy is 92% Au.", "ε∞ is 7.57. What follows is for the undistorted crystal, and leaves out any vibration that stays imaginary with the long wave's own field. By the others, 1/ε∞ − 1/ε₀, as a mean over directions, is 0.0379. The longitudinal polar modes that screen most lie between 11 and 47 meV. One mean stands for them only roughly. Of all this, only ε∞ counts as a value.", "Electrons, at Γ: the conductivity mass is 0.22, and α uses ⟨√m⟩² = 0.24. Summed over the polar modes, α is 0.46, and with a mean phonon of 27 meV the length √(ħ/2mω) is 24.6 Å. The polaron is bound by 12.1 meV, and its mass is 0.24. None of these numbers for the electrons counts as a value, since the crystal may distort.", "Holes, at the zone-boundary point k = (1, 0, 0): the conductivity mass is 1.0, and α uses ⟨√m⟩² = 1.1. Summed over the polar modes, α is 0.93, and with a mean phonon of 27 meV the length √(ħ/2mω) is 11.2 Å. The polaron is bound by 25.3 meV, and its mass is 1.2. With the band's anisotropy, the coupling is taken to add to the polaron's mass as α = 1.10 would in a round band. By direction and band, the masses run from about 0.68 to 3.6 or more, so one mass stands for them only roughly. None of these numbers for the holes counts as a value, since the crystal may distort.", "The remaining notes are on the crystal's structure and ground state.", "The crystal's relaxation moved far from the starting structure."]}, "run_times": {"this_property": ["r²SCAN DFPT Γ-point phonons, permittivity and Born charges with their ground state (8 atoms, 96 k-points, 216-point k-mesh for the density and further k-points of its own for the field's response): 49 s on 16 vCPUs (AMD EPYC).", "r²SCAN DFPT Γ-point phonons with their ground state (8 atoms, 300 k-points): 92 s on 16 vCPUs (Intel Xeon).", "r²SCAN single point with band energies, 3 runs (8 atoms, 60 k-points): from 6 s (bands at 10 k-points) to 15 s (bands at 105 k-points) on 4 vCPUs (AMD EPYC), summing to 35 s.", "Together these used 40 vCPU-minutes."]}}